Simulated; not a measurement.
{"property": "core-level binding energies and their shifts (XPS)", "molecule": "YCp3", "molecule_name": "tris(cyclopentadienyl)yttrium", "structure_from": "One conformer of a single free molecule, which r²SCAN+rVV10 in our DFT code relaxed from the learned potential OrbMol's. Some such vapours are largely dimers, and some of these compounds may never have been made.", "series": ["Core levels of compounds of Y, as free molecules, changing the ligands", "Core levels of the compounds MCp3, as free molecules, changing the central atom M"], "definition": "A binding energy is the energy that takes one electron out of that atom's core shell, with the other electrons relaxed and the nuclei held, as in the main line of an X-ray photoelectron spectrum (XPS). It counts from the vacuum level. A shift is this line less the other, so that a positive one is a higher binding energy. Its initial-state part is the change in the depth of the shell's Kohn–Sham level without a hole, and its final-state part is the rest, which is negative where the hole is better screened. Satellites, multiplets and vibrations are left out.", "method": "Plane-wave PAW DFT in VASP 6.6.1, in r²SCAN, HSE06, RPBE and PBEsol, all on that one structure, with a cutoff of 450 eV, real-space projectors, Gaussian smearing of 0.05 eV and a cube 17 Å wide, with the Coulomb kernel cut off. The PAW files are Y_sv, C and H. Each energy is the difference of two self-consistent total energies, with and without the hole (ΔSCF). The hole is spherical and has no spin, and the rest of the core is frozen. The runs have no spin. The electron leaves the molecule. With a hole the bands' fillings are held, with few or no empty bands, so VASP's warnings of too few bands and of their order are expected. The energy is minimised until a step gains under 3 meV, or for at most 40 steps (twice, if those still gain over 30), in PBEsol from the ground state's orbitals, and then in each other functional from the last one's. That aims at the state which grows out of the ground state, though where the hole pulls an empty level down, electrons can drift into it. Charges are Bader's, from critic2, and count the hole's own. They're only a rough guide to a shift, since a hole makes its atom's basin swell, and the border between two atoms of one element moves easily.", "scale": "The calculation gives only differences, so each functional is made to match one measured line of each element, which no shift depends on: Y 3d5/2 at 155.8 eV from the Fermi level in yttrium (as given by the X-Ray Data Booklet), with HSE06 made to match r²SCAN on YCp3 gas instead; C 1s at 290.84 eV in CH4 gas (as given by Wang and Chong, 2025). ", "known_errors": "Our lab check was on free molecules. r²SCAN missed 90 measured shifts between two gases or two atoms of one by 0.14 eV on average, or 7% of their mean size (HSE06 by 0.16 eV, RPBE by 0.21 eV and PBEsol by 0.17 eV), and by 0.8 at most, and had the right sign in 86 of the 86 of 0.2 eV or more. That met our own marks. It didn't cover all of this molecule's elements. A transition metal's own line in a compound is less sure: r²SCAN missed 6 measured shifts of Ti, Cr, Fe and Co between gases by 0.45 eV on average, or 18% (HSE06 by 0.30 eV). The scale of Y is set in a metallic crystal, and carries over to other materials less well. On such scales r²SCAN's binding energies of gases were off from measurements by -0.1 to +0.1 eV for Sn, -1.2 to -0.3 eV for Ti, -1.1 to -0.3 eV for Cr, +0.3 to +0.4 eV for Fe and +0.2 to +0.9 eV for Co (at most 0.3%), and no other element was tested. A distance between such a line and another element's has that error too, and shifts between like compounds should be surer. On the molecules by which we chose the PAW files, r²SCAN's shifts differed on average from those of all-electron PySCF, whose whole core relaxes, by 0.01 eV for Y (1%; 3 molecules; 0.03 eV in the final-state part alone) and 0.05 eV for C (1%; 10 molecules; 0.03 eV in the final-state part alone). A line also depends on its structure: bonds 0.02 Å shorter moved one molecule's Hf 4f by 0.22 eV.", "lines": [{"line": "Y 3d5/2", "atom": "Y1", "which_is": "Y bonded to 15 C", "atoms_like_it_with_itself": 1, "bond_lengths_ang": {"C": "2.66 to 2.72"}, "binding_energy_eV": {"r²SCAN": 162.67, "HSE06": 162.67, "RPBE": 162.52, "PBEsol": 162.54}, "in_r²SCAN": {"bader_charge_without_and_with_the_hole_e": [1.94, 1.99]}}, {"line": "C 1s", "atom": "C2", "which_is": "C bonded to H, 2 C and Y", "atoms_like_it_with_itself": 15, "bond_lengths_ang": {"H": [1.08], "C": [1.41, 1.42], "Y": [2.66]}, "binding_energy_eV": {"r²SCAN": 289.63, "HSE06": 289.69, "RPBE": 289.54, "PBEsol": 289.74}, "shifts": [{"from": "free CH4's C bonded to 4 H", "eV": {"r²SCAN": -1.21, "HSE06": -1.16, "RPBE": -1.3, "PBEsol": -1.1}, "initial-state_part_in_r²SCAN_eV": 0.48, "final-state_part_in_r²SCAN_eV": -1.69}], "in_r²SCAN": {"bader_charge_without_and_with_the_hole_e": [-0.13, -1.28], "range_of_the_like_atoms'_initial-state_shifts_from_this_one_eV": [-0.03, 0.07]}}], "agreement_of_the_functionals": {"shifts_whose_sign_they_agree_on": 1, "shifts_whose_sign_they_disagree_on": 0, "their_mean_span": "0.20 eV, or 17% of the shifts' mean size"}, "structure": {"about": "In Å. The atoms with lines are numbered.", "atoms": ["Y1 0.00 0.00 0.00", "C2 -2.52 -0.38 0.76", "C 1.29 2.29 0.43", "C 1.37 1.59 1.64", "C 0.07 1.53 2.20", "C -0.81 2.22 1.35", "C -0.07 2.67 0.24", "H 2.11 2.51 -0.24", "H 2.26 1.17 2.08", "H -0.20 1.07 3.15", "H -1.87 2.36 1.50", "H -0.45 3.25 -0.59", "C -2.16 -0.53 -1.49", "C -2.60 0.33 -0.46", "C -2.04 -1.68 0.48", "C -1.84 -1.78 -0.92", "H -2.13 -0.29 -2.55", "H -2.94 1.34 -0.58", "H -2.79 0.00 1.73", "H -1.89 -2.47 1.20", "H -1.48 -2.65 -1.44", "C 1.27 -2.26 -0.59", "C 2.16 -1.56 0.27", "C 2.65 -0.44 -0.43", "C 2.03 -0.42 -1.70", "C 1.20 -1.56 -1.80", "H 0.76 -3.18 -0.35", "H 2.45 -1.87 1.27", "H 3.35 0.29 -0.05", "H 2.21 0.31 -2.47", "H 0.61 -1.83 -2.66"]}, "run_times": ["the ground state of a molecule in VASP, in PBEsol and then RPBE and then r²SCAN and then HSE06 (31 atoms): 534 s on 16 vCPUs (AMD EPYC).", "a core hole of a molecule in VASP, in PBEsol and then RPBE and then r²SCAN and then HSE06, 2 runs (31 atoms): 249 to 272 s each on 16 vCPUs (AMD EPYC)."]}